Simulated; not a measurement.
{"formula": "Ag2CrZr2S6", "space_group": "P2/c", "property": "orbital make-up of the electronic states", "method": {"name": "r²SCAN, with Löwdin's projections of the states", "program": "our DFT code", "known_error": "In our tests on 61 crystals, our DFT code and VASP agreed within 0.05 eV on a centre and 1 point on a share nine times in ten, but another choice of orbitals often changes a share by 10 to 60% of itself, and typically moves a centre by 0.1 eV, or by 0.3 for an early metal's d and 0.7 for a metal's p."}, "notes": ["Our DFT code projects the states on free atoms' orbitals, made orthogonal by Löwdin's method, and our own script averages over energy, so counts and shares are approximate.", "A shell's centre is the mean energy of the middle 80% of its filled states, over all its element's atoms, and its marks are the means around their 10% and 90% points. Its count includes its share of the bonds, so a formally empty shell has one too.", "Energies are from the Fermi level, and states are counted down to −12 eV, or −17 for Cr 3d, Zr 4d and S 3p. A shell may have gaps between its marks, so its centre is a mean and needn't be a level. Weight in a distant band can pull a mark far out, and the centre too.", "Densities of states are of both spins, and are converged to about 5%, except beside narrow peaks and in dips. Those at the Fermi level are averaged over about 0.1 eV, so beside a steep edge they take in its tail.", "The rest of the states lies in shells that aren't named, such as most elements' outer s, or in no orbital, as between the atoms. Most metals' empty p shells aren't projected on, so their neighbours' counts and shares take in part of that weight.", "The remaining notes are on the crystal's structure and ground state.", "Without a U, r²SCAN can turn an insulating sulfide or selenide with moments into a metal, as r²SCAN did GaV₄S₈ in our tests, though most such metals had no gap in HSE06 either.", "r²SCAN can give a metal moments that are too large, or that the real one lacks, and can choose the wrong order."], "caution": "The crystal's structure or ground state is in some doubt; see the notes after the results.", "values": {"filled_shells": {"Ag 4d": {"electrons_per_atom": 9.8, "centre_eV": -4.62, "lower_mark_eV": -5.9, "upper_mark_eV": -2.9}, "Cr 3d": {"electrons_per_atom": 4.7, "centre_eV": -3.43, "lower_mark_eV": -6.3, "upper_mark_eV": -2.0}, "Zr 4d": {"electrons_per_atom": 2.7, "centre_eV": null, "lower_mark_eV": null, "upper_mark_eV": -1.1}, "S 3p": {"electrons_per_atom": 4.7, "centre_eV": -4.38, "lower_mark_eV": -6.3, "upper_mark_eV": -2.3}}, "states_at_the_fermi_level_per_eV_per_atom": 0.36, "mean_states_per_eV_per_atom_in_ranges_from_the_fermi_level": {"−1.5 to 0 eV": 0.063, "−0.3 to 0 eV": 0.23, "0 to 0.3 eV": 0.64, "0 to 1.5 eV": 0.55}, "shares_at_the_fermi_level_percent": {"Zr 4d": 53, "Cr 3d": 18, "S 3p": 16, "Ag 4d": 2, "the rest": 11}, "states_at_the_fermi_level_per_eV_per_atom_of_its_element": {"Ag 4d": 0.037, "Cr 3d": 0.73, "Zr 4d": 1.05, "S 3p": 0.11}}, "structure": {"cell": {"a": 6.539, "b": 10.842, "c": 6.267, "beta": 90.41}, "sites": [["Ag", "2e", 0, 0.101, 0.25], ["Ag", "2e", 0, 0.73, 0.25], ["Cr", "2f", 0.5, 0.7511, 0.25], ["Zr", "2f", 0.5, 0.0826, 0.25], ["Zr", "2f", 0.5, 0.4167, 0.25], ["S", "4g", 0.2732, 0.0899, 0.9073], ["S", "4g", 0.2776, 0.2506, 0.4292], ["S", "4g", 0.284, 0.4096, 0.9093]], "relaxed_in": "r²SCAN", "starting_structure": "a calculated one from the Alexandria database"}, "ground_state": {"method": "r²SCAN", "program": "our DFT code", "energy_above_hull_meV_per_atom": 89, "magnetic_order": "antiferromagnetic", "kind_of_order_is_decided_in_this_method": false}, "notes_on_the_results": {"notes": ["Part of Zr 4d lies far down, among the s bands, which pull its lower mark down to −11.2 eV, and can pull its centre too, which comes out at −4.62 eV, so neither is given as a value.", "Within 1.5 eV of the Fermi level the density of states, per eV and atom and averaged over about 0.1 eV, is highest (0.76) at +0.25 eV. It stays above half of that from +0.03 to +0.97 eV. Unaveraged, it is under 0.002, as in a gap or a very light band, from about −1.43 to −0.43 eV.", "The remaining notes are on the crystal's structure and ground state.", "The crystal's relaxation began in space group C2/m with 11 atoms in the primitive cell, and didn't keep that symmetry.", "The magnetic order is undecided, since the lowest states are too close to rank with confidence.", "Against the structure on which the magnetic orders were first compared, the lowest one's relaxation shifts atoms by up to 4.21 Å.", "The ground state's Fermi level lies about 0.4 eV above a gap of about 1.0 eV, with 4 electrons between them for every 44 atoms."]}, "run_times": {"this_property": ["Our DFT code, r²SCAN single point with density of states (44 atoms, 96 k-points, 396-point k-mesh for the density of states, spin-polarised): 6.7 min on 16 vCPUs (AMD EPYC)."]}}